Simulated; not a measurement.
{"formula": "La2MnNi3As4", "space_group": "P-4m2", "property": "electric field gradients and quadrupole couplings", "method": {"name": "r²SCAN", "program": "our DFT code", "known_error": "In our tests on 74 crystals, none a known magnet or with a U, 83 quadrupole couplings lay typically 10% from the measured ones, but small ones can be far off, and in four salts with nearly degenerate d orbitals Fe's Mössbauer splittings were mostly 1.6 to 3 times too large."}, "notes": ["The gradients are for atoms at rest. Vzz is the tensor's principal value of largest size. A coupling is the size of eQVzz/h, for the isotope's tabulated quadrupole moment Q (Stone, IAEA, INDC(NDS)-0833, 2021). A site's number counts its element's sites in the structure's order.", "The gradients are those of the magnetic state, whose order, uneven filling of the orbitals or slight distortion can give a site a gradient or an asymmetry that the structure's symmetry forbids. Where it makes a site's atoms differ, the largest is given. An NQR line leaves out the hyperfine field of that order, which would split it.", "The remaining notes are on the crystal's structure and ground state.", "r²SCAN can give a metal moments that are too large, or that the real one lacks, and can choose the wrong order."], "caution": "Some of these results are doubtful; see the notes after them.", "structure": {"cell": {"a": 4.267, "c": 9.719}, "sites": [["La", "2g", 0, 0.5, 0.259], ["Mn", "1a", 0, 0, 0], ["Ni", "1b", 0.5, 0.5, 0], ["Ni", "2g", 0, 0.5, 0.6094], ["As", "1c", 0.5, 0.5, 0.5], ["As", "1d", 0, 0, 0.5], ["As", "2g", 0, 0.5, 0.8614]], "relaxed_in": "r²SCAN", "starting_structure": "a calculated one from the Alexandria database"}, "values": {"sites": {"La": {"Vzz_1e21_V_per_m2": -0.58, "asymmetry": 0.13, "isotope": "139La", "quadrupole_coupling_size_MHz": 2.9, "highest_NQR_line_MHz": 0.619}, "Mn": {"Vzz_1e21_V_per_m2": 0.34, "asymmetry": 0.0, "isotope": "55Mn", "quadrupole_coupling_size_MHz": 2.69, "highest_NQR_line_MHz": 0.808}, "Ni1": {"Vzz_1e21_V_per_m2": -0.48, "asymmetry": 0.0, "isotope": "61Ni", "quadrupole_coupling_size_MHz": 1.89, "highest_NQR_line_MHz": 0.946}, "Ni2": {"Vzz_1e21_V_per_m2": -1.07, "asymmetry": 0.98, "isotope": "61Ni", "quadrupole_coupling_size_MHz": 4.19, "highest_NQR_line_MHz": 2.41}, "As1": {"Vzz_1e21_V_per_m2": -11.7, "asymmetry": 0.0, "Vzz_axis": "along c", "isotope": "75As", "quadrupole_coupling_size_MHz": 88.1, "highest_NQR_line_MHz": 44.1}, "As2": {"Vzz_1e21_V_per_m2": -13.2, "asymmetry": 0.0, "Vzz_axis": "along c", "isotope": "75As", "quadrupole_coupling_size_MHz": 99.4, "highest_NQR_line_MHz": 49.7}, "As3": {"Vzz_1e21_V_per_m2": -4.48, "asymmetry": 0.37, "Vzz_axis": "at right angles to c", "isotope": "75As", "quadrupole_coupling_size_MHz": 33.7, "highest_NQR_line_MHz": 17.2}}}, "ground_state": {"method": "r²SCAN", "program": "our DFT code", "energy_above_hull_meV_per_atom": 36, "magnetic_order": "antiferromagnetic"}, "notes_on_the_results": {"notes": ["By Löwdin's projections, As1's p orbital along the axis of Vzz holds 1.34 electrons, and the two across it 1.16 each on average; As2's p orbital along the axis of Vzz holds 1.35 electrons, and the two across it 1.15 each on average; As3's p orbital along the axis of Vzz holds 1.37 electrons, and the two across it 1.34 each on average. These counts move charge from anions to cations, so they compare only between sites with like neighbours, and to about 0.03 electron. In our tests an imbalance of under 0.2 electron followed the gradient poorly.", "The gradient at Ni1 and Ni2 is less sure than the known error says. In our repeats of gradients over 0.3 × 10²¹ V/m² that passed our other checks, our DFT code's and VASP's sizes differed by over a quarter at 17 of 48 sites of Ni and 12 of 44 of Ir, against 4% of all others.", "At La, Mn, Ni1 and Ni2, a coarser mesh of k-points may change the gradient by up to a quarter, or by 0.04 × 10²¹ V/m² where it is small.", "Where the asymmetry is near 1, Vzz's sign and axis say little."]}, "run_times": {"this_property": ["Our DFT code, r²SCAN single point with electric field gradients, 2 runs (20 atoms, spin-polarised): 63 s (243 k-points) and 2.2 min (576 k-points) on 16 vCPUs (AMD EPYC).", "Our DFT code, r²SCAN single point (20 atoms, 243 k-points, spin-polarised): 82 s on 16 vCPUs (AMD EPYC).", "Together these used 74 vCPU-minutes."]}}